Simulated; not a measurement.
{"formula": "AgGaSn2", "space_group": "P4/mmm", "property": "plasma frequency and Fermi velocity", "method": {"name": "r²SCAN", "program": "The DFT code and BoltzTraP2 26.3.1", "known_error": "In our tests on 28 metals, its plasma frequencies missed the measured ones by 13% in the median and were mostly too high, most of all in the magnets Fe and FeSn, at 1.7 and 2.6 times the measured."}, "notes": ["BoltzTraP2 interpolated the bands from 3696 irreducible k-points. The sums over the Fermi surface are at 300 K, without spin–orbit coupling. The plasma frequency is Drude's, unscreened. All electrons are taken to have one mean free path λ, which isn't calculated. Correlations that make electrons heavier are left out.", "The remaining notes are on the crystal's structure and ground state.", "r²SCAN puts grey tin, the reference for Sn, about 0.1 eV per atom too far below white tin, the metal (against the real difference in Mehl et al., arXiv:2010.07168). So a metal's formation energy can be about 0.1 eV too high for each Sn atom, as our fit to measured intermetallics also finds, with a wide scatter. That changes its energy above the hull only where elemental Sn is a competing phase."], "structure": {"cell": {"a": 3.26, "c": 8.4}, "sites": [["Ag", "1a", 0, 0, 0], ["Ga", "1b", 0, 0, 0.5], ["Sn", "2h", 0.5, 0.5, 0.2419]], "relaxed_in": "r²SCAN", "starting_structure": "a calculated one from the Alexandria database"}, "values": {"plasma_frequency_eV": 8.44, "rms_fermi_velocity_1e5_m_per_s": 12.6, "resistivity_times_mean_free_path_1e-16_ohm_m2": 9.19, "lowest_plasma_frequency_eV": 6.62, "highest_plasma_frequency_eV": 9.21, "resistivity_times_mean_free_path_along_best_axis_1e-16_ohm_m2": 7.89, "resistivity_times_mean_free_path_along_worst_axis_1e-16_ohm_m2": 13.7}, "ground_state": {"method": "r²SCAN", "program": "dft", "energy_above_hull_meV_per_atom": 190, "magnetic_order": "none"}, "notes_on_the_results": {"notes": ["The plasma frequency is 9.21 eV in the ab plane and 6.62 along c, with a root mean square of 8.44. On their own k-mesh, these sums have 0.38 states per eV and atom at the Fermi level.", "The resistivity times λ is 7.89 × 10⁻¹⁶ Ω m² in the ab plane and 13.7 along c, with a harmonic mean of 9.19."]}, "run_times": {"this_property": ["r²SCAN single point with band energies, 7 runs (4 atoms, 486 k-points): from 8 s (bands at 92 k-points) to 18 s (bands at 320 k-points) on 4 vCPUs (AMD EPYC), summing to 1.7 min.", "r²SCAN single point with band energies, 3 runs (4 atoms, 486 k-points): from 9 s to 12 s (both of those: bands at 1,848 k-points) on 16 vCPUs (AMD EPYC), summing to 31 s.", "BoltzTraP2, band interpolation and Boltzmann transport, 4 runs (4 atoms, 5 bands): from 11 s (92 irreducible k-points) to 19 s (1,350 irreducible k-points) on 4 vCPUs (Intel Xeon), summing to 52 s.", "BoltzTraP2, band interpolation and Boltzmann transport (4 atoms, 5 bands, 3,696 irreducible k-points): 68 s on 32 vCPUs (Intel Xeon).", "Together these used 55 vCPU-minutes."]}}